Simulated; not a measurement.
{"formula": "NiCuAl", "space_group": "Pnma", "property": "electric field gradients and quadrupole couplings", "method": {"name": "r²SCAN", "program": "our DFT code", "known_error": "In our tests on 74 crystals, 83 quadrupole couplings of various elements lay typically 10% from the measured ones, and within 25% four times in five, though small ones can be far off."}, "notes": ["The gradients are for atoms at rest. Vzz is the tensor's principal value of largest size. A coupling is the size of eQVzz/h, for the isotope's tabulated quadrupole moment Q (Stone, IAEA, INDC(NDS)-0833, 2021).", "The gradient at Ni is less sure than the known error says. In our repeats of gradients over 0.3 × 10²¹ V/m² that passed our other checks, our DFT code's and VASP's sizes differed by over a quarter at 17 of 48 sites of Ni and 12 of 44 of Ir, against 4% of all others."], "caution": "Some of these results are doubtful; see the notes after them.", "values": {"sites": {"Ni": {"Vzz_1e21_V_per_m2": -2.63, "asymmetry": 0.1, "isotope": "61Ni", "quadrupole_coupling_size_MHz": 10.3, "highest_NQR_line_MHz": 5.17}, "Cu": {"Vzz_1e21_V_per_m2": 2.38, "asymmetry": 0.37, "Vzz_axis": "at 68° to its shortest bond (to Cu)", "isotope": "63Cu", "quadrupole_coupling_size_MHz": 12.6, "highest_NQR_line_MHz": 6.47}, "Al": {"Vzz_1e21_V_per_m2": -0.98, "asymmetry": 0.89, "isotope": "27Al", "quadrupole_coupling_size_MHz": 3.48, "highest_NQR_line_MHz": 0.938}}}, "structure": {"cell": {"a": 4.633, "b": 4.038, "c": 7.535}, "sites": [["Ni", "4c", 0.1501, 0.25, 0.1757], ["Cu", "4c", 0.1526, 0.25, 0.5066], ["Al", "4c", 0.1526, 0.25, 0.8473]], "relaxed_in": "r²SCAN", "starting_structure": "a calculated one from the Alexandria database"}, "ground_state": {"method": "r²SCAN", "program": "our DFT code", "energy_above_hull_meV_per_atom": 82, "magnetic_order": "none"}, "notes_on_the_results": {"notes": ["By Löwdin's projections, Cu's d orbitals hold 9.72 electrons, and dxy + dx²−y² − (dxz + dyz)/2 − dz² is +0.01, with z along the axis of Vzz. These counts move charge from anions to cations, so they compare only between sites with like neighbours, and to about 0.03 electron. A positive imbalance makes Vzz more positive, but uneven p orbitals, which aren't counted, often outweigh it.", "At Ni and Al, a coarser mesh of k-points may change the gradient by up to a quarter, or by 0.04 × 10²¹ V/m² where it is small.", "Where the asymmetry is near 1, Vzz's sign and axis say little.", "The remaining notes are on the crystal's structure and ground state.", "Another structure of this formula, one from Alexandria in space group Cmcm, lies 44 meV per atom below the crystal."]}, "run_times": {"this_property": ["Our DFT code, r²SCAN single point with electric field gradients (12 atoms, 1,320 k-points): 29 s on 16 vCPUs (Intel Xeon).", "Our DFT code, r²SCAN single point with electric field gradients (12 atoms, 630 k-points): 62 s on 4 vCPUs (Intel Xeon).", "Our DFT code, r²SCAN single point (12 atoms, 630 k-points): 68 s on 4 vCPUs (Intel Xeon).", "Together these used 16 vCPU-minutes."]}}